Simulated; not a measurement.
{"formula": "NaAgFeBr5", "space_group": "C2/c", "property": "magnetic ordering temperature, exchange couplings and magnons", "method": {"name": "r²SCAN+U+rVV10 (U = 2.5 eV on Fe) fit to collinear orders' energies, with a classical Monte Carlo", "program": "The DFT code and UppASD 6.0.2", "known_error": "On oxides and fluorides with a U it was mostly too low, and came within a quarter of the measured ordering temperature for 7 of 9 in our first test but only 1 of 11 in a second, where it gave 0.1 to 2 times the measured one, and it was far too high for a ferromagnetic iodide."}, "notes": ["These values belong to the calculated collinear order, which may well not be the real one, and another order would have others.", "The couplings are from the energies of collinear orders, with the relaxed crystal held. 15 runs were made, in cells of up to 32 atoms. The k-meshes have 24 to 45 points.", "The Curie–Weiss temperature is much rougher than an ordering temperature, and can have the wrong sign where couplings compete.", "With the same couplings, quantum spins S would have mean-field and Curie–Weiss temperatures (S + 1)/S times as large as these classical ones.", "With a U the couplings and magnons may still be too strong. Classical spins order too low, which can hide that in the temperature.", "The remaining notes are on the crystal's structure and ground state.", "In our tests on five chlorides and bromides, the gap in r²SCAN with a U was up to 1.5 eV too narrow.", "r²SCAN+U+rVV10 can choose the wrong magnetic order, or give one to a crystal that really has none."], "caution": "Some of these results are doubtful; see the notes after them.", "structure": {"cell": {"a": 9.465, "b": 11.684, "c": 9.322, "beta": 112.19}, "sites": [["Na", "4e", 0, 0.3395, 0.25], ["Ag", "4a", 0, 0, 0], ["Fe", "4e", 0, 0.6654, 0.25], ["Br", "4e", 0, 0.0966, 0.25], ["Br", "8f", 0.1386, 0.2211, 0.6406], ["Br", "8f", 0.1671, 0.4545, 0.9456]], "relaxed_in": "r²SCAN+U+rVV10 (U = 2.5 eV on Fe)", "starting_structure": "a calculated one from the Alexandria database"}, "values": {"neel_temperature_K": null}, "ground_state": {"method": "r²SCAN+U+rVV10", "program": "dft", "energy_above_hull_meV_per_atom": 60, "magnetic_order": "antiferromagnetic"}, "notes_on_the_results": {"notes": ["The fit is too poor for any of the figures below to be given as a value. Such a misfit comes from couplings of more than two spins, from orbitals that are filled differently in different orders, or from longer couplings than could be fitted.", "They are fitted to E = −Σ J e·e over pairs of unit vectors, so a positive J favours parallel spins. There are 6 couplings, out to 9.3 Å, which take in those of longer bonds. Of the couplings, 3 are too small to tell from none, and taken as none. The fit misses the energies by 0.70 meV per spin, where those energies span 6.8 meV per spin. The spins are Fe 5.0 μB, by the orders' net moments.", "The chief couplings in meV, each with the first atom's number of such neighbours and how their spins lie: Fe–Fe −0.83 (4 at 7.52 Å, half opposed), −1.27 (2 at 8.04 Å, opposed), −0.83 (2 at 9.32 Å, opposed).", "All of one atom's couplings add up to: Fe +4.18 meV. In such a sum each counts as positive where it favours this order. In the model, parallel spins lie 5.8 meV per spin above this order, with the structure held.", "Cooled in UppASD, the model ends in a spiral or canted state, 0.96 meV per spin below this order. That gain is 31.4% of the cooled state's energy. In that state the Fe–Fe pairs at 7.52 Å that are parallel in this order have a mean cosine of −0.81, and the Fe–Fe pairs at 8.04 Å that are opposed in this order have a mean cosine of −0.74. The gain is under twice what the fit misses its own energies by, so it doesn't show which state is really lower.", "In a classical Monte Carlo (UppASD) the cooled state orders at 16 K, against 23 K in mean field. That state isn't the collinear order that was calculated. The order's stiffness depends on distant couplings, which stand in for all longer ones, so the Monte Carlo's figure is rough. The Curie–Weiss temperature is −29 K for these classical spins."]}, "run_times": {"this_property": ["r²SCAN+U+rVV10 single point, 15 runs (spin-polarised): from 14 s to 67 s (both of those: 32 atoms, 24 k-points) on 16 vCPUs, summing to 9.7 min.", "UppASD, classical Heisenberg Monte Carlo temperature scan with the model's ground state (4 spins and 16 couplings per cell, supercells of some thousands of spins): 22 s on 16 vCPUs (Intel Xeon).", "Together these used 2.7 vCPU-hours."]}}